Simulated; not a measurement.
{"formula": "Nb2GeSiSb2", "space_group": "P-4m2", "property": "surface energy and work function", "of": {"face": "(0 0 1)", "termination": "Sb, with Nb at 1.18 Å beneath it as cut"}, "method": {"name": "r²SCAN on a slab", "program": "dft", "known_error": "In our r²SCAN tests, work functions were 0.2 eV too low on average and up to 0.7 (37 faces of 16 crystals), and five elements' mean surface energies within 21% of measurement; compounds' are untested."}, "notes": ["The surface stress is rough: in our test on one face of a metal, it went from 0.8 to 1.9 N/m with the mesh and the thickness.", "The cut breaks 29.3 Sb–Sb (3.22 Å) and 14.7 Nb–Sb (3.07 Å) bonds per nm², for the two new faces together.", "The slab is bare and stoichiometric. A learned potential (PET-OMat) chose its cut and starting positions, from which r²SCAN relaxed it. A reconstruction may have been missed, and no other thickness was tried.", "The values leave out spin–orbit coupling."], "structure": {"cell": {"a": 3.692, "c": 8.228}, "sites": [["Nb", "2g", 0, 0.5, 0.2422], ["Ge", "1a", 0, 0, 0], ["Si", "1b", 0.5, 0.5, 0], ["Sb", "2g", 0, 0.5, 0.6149]], "relaxed_in": "r²SCAN", "starting_structure": "a calculated one from the Open Quantum Materials Database", "slab": {"atoms": 12, "thickness_A": 16.5, "surface_cell": {"a": 3.69, "b": 3.69, "gamma": 90.0}}}, "values": {"surface_energy_J_per_m2": 0.91, "work_function_eV": 4.93, "tensile_surface_stress_averaged_over_directions_N_per_m": 2.3, "outer_atoms_move_out_from_slab_middle_A": {"Sb": 0.06}}, "ground_state": {"method": "r²SCAN", "program": "dft", "energy_above_hull_meV_per_atom": 6, "magnetic_order": "none"}, "run_times": {"this_property": ["The learned potential PET-OMat, first guess at the structure, which DFT may not use (6 atoms): 9 s on 4 vCPUs (Intel Xeon).", "The learned potential PET-OMat, screening and relaxations of candidate slabs, 3 runs (at most 112 atoms): from 32 s (1 face) to 69 s (12 faces) on 16 vCPUs, summing to 2.6 min.", "r²SCAN relaxation in a fixed cell, 5 runs (cell with vacuum): from 16 s (12 atoms, 100 k-points, 4 steps) to 1.8 min (60 atoms, 20 k-points, 8 steps) on 16 vCPUs, summing to 3.9 min.", "r²SCAN single point, 4 runs: from 16 s to 40 s (both of those: 6 atoms, 1,800 k-points) on 4 vCPUs (AMD EPYC), summing to 1.8 min.", "r²SCAN single point, 6 runs: from 22 s (12 atoms, 960 k-points) to 3.3 min (60 atoms, 48 k-points, cell with vacuum) on 16 vCPUs, summing to 6.1 min.", "Together these used 3.5 vCPU-hours.", "These runs were for 5 cuts of its faces together."]}}